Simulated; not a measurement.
{"formula": "Zr4AuN2", "space_group": "Cmcm", "property": "optical response and colour of a metal", "method": {"name": "r²SCAN", "program": "dft", "known_error": "In our tests on 21 metals, its reflectance near 633 nm missed the measured one by 4 percentage points in the median, but by 19 to 28 in copper, TiN and AuAl₂, and in an earlier test by 38 in VN."}, "notes": ["The spectrum is that of independent particles, without local fields or spin–orbit coupling. The free electrons' damping isn't calculated, but taken as 0.1 eV. The transitions between bands are smeared by 0.1 eV, and their lifetimes, which would smooth peaks and dips, are left out.", "A reflectance is a flat surface's at normal incidence, and the colour is that of its mirror reflection in daylight. They and ε are means over polarisations. The film is free-standing and has that mean ε, and the sunlight is AM1.5G. The sphere is far smaller than the wavelength, and a value for a range is a mean over photon energy.", "The lowest plasmon is taken as the first energy at which ε₁ rises through zero with an ε₂ under 2, or under 5 if that zero is sharp. The strongest peak of energy loss can lie far higher. Over 8 eV ε₁ often grazes zero, so the plasmon can be many eV wide, and another zero could have counted. Its energy hasn't been tested against measurement."], "structure": {"cell": {"a": 3.357, "b": 11.281, "c": 11.863}, "sites": [["Zr", "4a", 0, 0, 0], ["Zr", "4c", 0, 0.4192, 0.25], ["Zr", "8f", 0, 0.2596, 0.6033], ["Au", "4c", 0, 0.115, 0.25], ["N", "8f", 0, 0.3678, 0.0613]], "relaxed_in": "r²SCAN", "starting_structure": "a calculated one from the Alexandria database"}, "values": {"unscreened_plasma_energy_of_free_electrons_eV": 3.05, "least_unscreened_plasma_energy_over_polarisations_eV": 2.46, "polarisation_of_plasmon_and_onset": "along a", "lowest_plasmon_eV": 15.27, "interband_onset_eV": null, "reflectance_percent": {"450 nm": 45, "550 nm": 49, "633 nm": 54, "650 nm": 54}, "permittivity_at_633_nm": {"ε1": -0.3, "ε2": 18}, "interband_ε2": {"0.5 eV": 53, "0.75 eV": 44, "1 eV": 40, "1.25 eV": 24, "1.5 eV": 22, "2 eV": 17, "3 eV": 11, "5 eV": 7.9}, "plasmonic_quality_−ε1/ε2_at_633_nm": 0.02, "colour_CIELAB": {"L*": 76, "a*": 2, "b*": 5, "C*": 5}, "sunlight_absorbed_by_an_opaque_piece_percent": 46, "daylight_through_a_10_nm_film_percent": 29, "width_of_hyperbolic_range_eV": 0.0, "absorption_of_a_small_sphere_in_water_um2_per_um3": {"400 to 700 nm": 17, "700 to 1350 nm": 5.3}, "mean_interband_ε2_from_800_to_2500_nm": 36}, "ground_state": {"method": "r²SCAN", "program": "dft", "energy_above_hull_meV_per_atom": 31, "magnetic_order": "none"}, "notes_on_the_results": {"notes": ["The free electrons' plasma energy is 3.05 eV (3.8 along a, 2.8 along b and 2.5 along c). The plasmon is given for light polarised along a, where the crystal conducts best. That polarisation's ε₁ first rises through zero at 3.85 eV, but with an ε₂ of 7.3 that is too damped to count as a plasmon. The lowest zero that is sharp, or has little loss, is the plasmon at 15.27 eV.", "For light polarised along a, the ε₂ of the transitions between bands is already over 1 at 0.3 eV, the lowest energy that is looked at, so no onset is given. A clear window, in which it stays under 1 just above the plasmon, is looked for only where the plasmon lies under 5 eV.", "At 633 nm, by axis, ε is −4.7 + 18i along a, −4.0 + 17i along b and 7.9 + 18i along c. Depending on the polarisation, it reflects 58% along a, 56% along b and 47% along c, a contrast of 10 points by the unrounded values.", "The absorption of a small sphere of it in water has no strong, clear peak between 0.5 and 5 eV, but rises to 47 μm² per μm³ by 5 eV. The sphere's plasmon needs ε₁ near −3.5 and a small ε₂.", "From 0.3 eV, the lowest energy that is looked at, to 3.85 eV, ε₁ is negative for one polarisation and positive for another, and that is the widest of several such stretches. But to count as hyperbolic it has to be larger in size than ε₂ in both, and no such range is 0.05 eV wide. Within that stretch it comes nearest at 1.21 eV, where ε is −14 + 30i along a, −3.1 + 30i along b and 8.6 + 18i along c."]}, "run_times": {"this_property": ["r²SCAN single point with independent-particle optics (14 atoms, 324 k-points, 187 bands, k·p interpolation between the k-points): 3.6 min on 4 vCPUs (AMD EPYC)."]}}